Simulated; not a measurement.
{"film": "amorphous In–Zn oxide (In:Zn = 5:1)", "defect": "one Cl in place of an O", "series": "Cl atoms in place of O in amorphous In–Zn oxide (In:Zn = 5:1), from site to site", "method": "Plane-wave PAW DFT in our DFT code, at the one k-point (¼, ¼, ¼) and at the film's own fixed lattice. r²SCAN found the structures, with the middle of a smooth cutoff at 330 eV in the searches and then at 540 eV. HSE06, DD-PBE0 and HISS are single points at those structures, at 510 eV. DD-PBE0 has 1/ε∞ = 0.244 of exact exchange, by the film's calculated ε∞, and HISS is a double range-separated hybrid. An even number of electrons was relaxed without spin, and then tested for a lower magnetic state in r²SCAN, but not in the hybrids. \"HSE06, relaxed\" is no single point, but has each structure converged again in HSE06. At each charge DFT relaxed starting structures about the site. Where a first round of those gave a form of the wanted sort, with an even number of electrons, a learned potential proposed more. The lowest form of that sort was taken, which needn't be the lowest in the cell. Where hops were searched, it then settled, step by step, into any lower minimum that it reaches with its charge kept, either over less than 0.2 eV or, if that minimum is no hop away, by a way no higher than its lowest hop. The film wasn't annealed about it. At +1 it's the ion Cl⁻ at the chosen O's site, or within 2.5 Å of it. At −1, r²SCAN searched for a form that traps two further electrons on metals, of which one lies within 4.2 Å of that site or of the ion. Where there is none, or the level (+1/−1) lies over the conduction edge, it's a shallow donor as far as this search shows, and any such trap is at most metastable. Its starts had the ion at or beside its site, so that form and level are for an ion that has had no time to diffuse away. Parting into a neutral vacancy and a distant ion is often lower, and is estimated apart, where both were calculated. That adds the vacancy's formation energy to that of the added ion that is its cell's lowest in r²SCAN, with no interaction or barrier. Charge 0 wasn't searched, since all three traps of one electron that we tested gave it to the band in a larger cell. A formation energy has the Fermi level at the same method's conduction edge, counts Cl from ½Cl₂ and O from ½O₂ at rest, and has Kumagai and Oba's correction for a charge's images. A level (q/q′) is the Fermi level at which those charges' lowest forms tie. Unless they say otherwise, levels are counted from the same method's conduction edge in the perfect cell, with its atoms at rest, so a positive one is in the band. The valence edge is that cell's highest filled level, and a level under it means that the holes would rather be in the band. Two charges' forms may lie at different places, and what is calculated from both then includes the energy of that move. The edges are from a 2×2×2 mesh through Γ. Electrons that spread over more than a quarter of the atoms are the band's, and give no value. Atoms' charges and spins, lengths and harmonic wavenumbers are r²SCAN's, the last with all but the defect's own atoms held. A free energy adds the ideal gases, those atoms' modes and an O₂'s spin states, less the chosen O's three modes for each O of the film that those atoms include or replace, and no other change in the film's vibrations or edges. To see whether the glass itself had relaxed, each of r²SCAN's forms was undone and relaxed, which can miss a gain. A form one hop away wasn't, and may include one. It's the end of a hop that was recorded, and others may end lower. In, Ga and Zn count as bonded to O, F or N within 2.65, 2.35 and 2.5 Å, and to Cl within 0.35 more. Two anions are bonded within 2.1 Å, or 2.3 with Cl. A metal's count of O leaves out an added O₂. Its bond to O is broken or made if it passes that length by 0.15 Å on both sides. Coordinates are in Å from the middle of the defect's anions, or from the O that has most of a lone hole, as are a form's distances to the chosen site and to other forms. The film's change leaves out any atom that is added or taken out, with its bonds.", "film's_making": "The film is modelled by 7 cubic, periodic and stoichiometric cells of 174 atoms, with no surface and no hydrogen of their own. A learned potential cooled each from a melt, at 30 K/ps from 1,900 to 700 K, at no pressure. Most compositions were cooled more slowly, but those like this one then tend to crystallise. 1 more of this film's cells was dropped for beginning to crystallise. r²SCAN relaxed the cells to zero pressure, though a cube keeps a shear stress of about 1 GPa, and aged them: it put a vacancy (neutral, and +2) or a proton at each O, or a hydride beside each metal atom, relaxed, undid that and relaxed again, and kept any form that was over 0.04 eV lower with no O–O or metal–metal bond. A wider search can still find lower ones. A sputtered or ALD film isn't made so, and its structure may differ.", "known_errors": "At 30 sites of ten such defects in three compositions, r²SCAN's search was repeated with up to twice the starts and other random shakes. Of their 55 forms, 51 kept their energy within 0.05 eV. The other four differed by 0.3 to 0.5 eV (20 to 35% of r²SCAN's mean gap), two each way, so a search can miss a lower form. The two that fell were among the five traps beside F or Cl, so the level (+1/−1) may well be too high, there by 0.15 eV. In cells four times as large, relaxed again in r²SCAN at the lower cutoff and with no new search, 55 formation energies moved by 0.13 eV, and 39 levels by 0.12 (root mean squares; both about 9% of that gap). Those of charged added O, of two holes and of two trapped electrons moved by up to 0.5. At the same structures, 16 r²SCAN levels differed in VASP by 0.04 eV, and 47 formation energies by 0.08 (root mean squares; 3 and 6% of that gap). At 15 sites this defect's formation energy at +1 was higher there, by 0.13 eV (9%) on average, for a reason that we haven't traced. From each method's conduction edge, 27 two-electron levels of added O, and of N, F or Cl in an O's place, lay on average 0.60 eV higher in r²SCAN than in the RPA with G₀W₀'s edge, and 0.42 higher in HSE06 (20 and 14% of G₀W₀'s gap). DD-PBE0's and HISS's differed from the RPA's by 2 and 4% of it (root mean squares).", "lab_check": "No energy or level of this defect in an amorphous film was compared with a measurement, so those and their trends with composition are unchecked. In crystals, the enthalpies of making ZnCl₂, GaCl₃ and InCl₃ from their metals' oxides and Cl₂, with O₂ given off, were compared with measured ones, at 298 K and with r²SCAN's harmonic modes. HSE06's were 0.06 eV off for each Cl (a root mean square; 25% of these small enthalpies), within our bar of 0.2 eV, r²SCAN's 28%, DD-PBE0's 24% and HISS's 9%. HSE06's changes between metals were off by 12% of the measured changes, within our bar of 50%. None has dispersion, which would lower these open crystals, so errors may cancel there. HSE06's gap of amorphous InGaZnO₄ is 21% under measured ones, and DD-PBE0's and HISS's are 8 to 9% over.", "cell": {"atoms": "In60 Zn12 O102", "side_Å": 13.24, "film's_density_g/cm³": 6.63}, "site": "cell 3, site 164 (In2Zn), an O that was chosen at random, apart from its cell's others", "that_O_in_the_perfect_film": {"its_metals_(and_how_many_O_each_has)": "Zn at 1.93 Å (5 O), In at 2.10 Å (5 O), In at 2.14 Å (6 O)", "Bader_charge_e": -1.29, "electron's_potential_energy_over_the_mean_at_O_eV": 0.74, "atoms_within_3.5_Å_of_it_xyz": "O 0.00 0.00 0.00; Zn 1.53 0.33 -1.13; In -0.64 1.81 0.83; In -0.75 -1.74 -0.99; O 1.11 -1.86 -1.91; O -2.02 -1.97 0.70; O 2.16 -1.09 1.67; O -1.78 2.23 -0.92; O -1.67 -0.57 -2.52; O 0.88 1.55 -2.53; O 2.57 1.73 0.07; O 0.68 1.70 2.52; Zn 2.24 -2.20 -0.12; In -0.28 -2.45 2.08; In -1.19 1.57 -2.77; O 0.51 -3.37 0.36; In 2.66 0.89 1.99; O 3.28 -0.71 -0.96"}, "cell's_gap_eV": {"r²SCAN": 0.94, "HSE06": 1.91, "DD-PBE0": 2.54, "HISS": 2.8, "HSE06, relaxed": 2.0}, "calculated_static_permittivity_in_the_correction": 15.4, "charges": [{"charge": "+1", "starting_structures": "26", "it_is": "a chloride ion", "its_anions": [{"atom": "Cl", "its_metals_(and_how_many_O_each_has)": "Zn at 2.36 Å (4 O), In at 2.58 Å (4 O), In at 2.64 Å (5 O)", "Bader_charge_e": -0.66}], "from_the_chosen_site_Å": 0.28, "film's_change": {"furthest_move": "In by 0.59 Å", "move_over_0.5_Å": "1 In"}, "atoms_within_3.5_Å_xyz": "Cl 0.00 0.00 0.00; Zn 1.73 0.30 -1.58; In -0.69 2.37 0.77; In -0.75 -2.08 -1.45; O -2.00 -2.07 0.35; O 2.40 -1.04 1.35; O 0.72 1.81 2.28; O -1.69 2.28 -1.13; O 1.17 -1.85 -2.18; O 2.64 1.74 -0.25; In -0.34 -2.60 1.78; Zn 2.32 -2.19 -0.37; O -1.61 -0.62 -2.75; O -1.18 -1.00 2.92; O 0.92 1.52 -2.82; In 2.74 0.96 1.70; O 0.54 -3.40 0.03", "its_own_atoms'_wavenumbers_cm⁻¹": [264, 223, 175], "formation_energy_eV": {"r²SCAN": 0.25, "HSE06": 0.42, "DD-PBE0": 0.7, "HISS": 0.76, "HSE06, relaxed": 0.48}, "of_which_the_images'_correction_in_r²SCAN_eV": 0.08, "to_add_for_a_free_energy_eV": {"against": "1 bar of Cl₂ and 0.2 bar of O₂"}}, {"charge": "−1", "starting_structures": "42, of which 32 shared their charge with a band, or had no bond to hold it", "it_is": "a chloride ion, with two electrons trapped near it", "its_anions": [{"atom": "Cl", "its_metals_(and_how_many_O_each_has)": "Zn at 2.33 Å (4 O), In at 2.64 Å (5 O), In at 2.80 Å (3 O)", "Bader_charge_e": -0.68}], "trapped_electrons": {"of_the_highest_filled_level": "In with 3 O has 25% (and gains 0.83 e), In with 5 O has 8% (and gains 0.17 e)", "closest_of_those_metals": "In–In at 2.90 Å, against 3.41 in the perfect film"}, "from_the_chosen_site_Å": 0.37, "film's_change": {"furthest_move": "O by 2.14 Å", "move_over_0.5_Å": "5 O, 2 In and 1 Zn", "bonds_broken": "7 In–O", "bonds_made": "2 In–O"}, "atoms_within_3.5_Å_xyz": "Cl 0.00 0.00 0.00; Zn 1.76 0.19 -1.52; In -0.70 2.41 0.82; In -1.00 -1.96 -1.73; O -1.81 -2.23 0.40; O 2.35 -1.22 1.34; O -1.55 2.31 -1.10; O 0.76 1.80 2.32; O 1.09 -1.99 -2.08; In 2.52 0.78 1.74; In -0.13 -2.68 1.72; O 2.77 1.59 -0.15; O -1.00 -1.15 2.96; O 1.09 1.44 -2.79; Zn 2.35 -2.39 -0.43", "its_own_atoms'_wavenumbers_cm⁻¹": [235, 224, 169], "trapped_electrons'_Kohn–Sham_level_from_the_conduction_edge_eV": {"r²SCAN": 0.07, "HSE06": -0.37, "DD-PBE0": -0.96, "HISS": -0.8, "HSE06, relaxed": -0.5}, "formation_energy_eV": {"r²SCAN": 3.56, "HSE06": 3.34, "DD-PBE0": 3.07, "HISS": 3.08, "HSE06, relaxed": 3.24}, "of_which_the_images'_correction_in_r²SCAN_eV": 0.08, "to_add_for_a_free_energy_eV": {"against": "1 bar of Cl₂ and 0.2 bar of O₂"}}], "between_the_charges'_forms_in_r²SCAN_Å": {"+1 and −1": 0.2}, "levels_from_the_conduction_edge_eV": {"(+1/−1)": {"r²SCAN": 1.65, "HSE06": 1.46, "DD-PBE0": 1.19, "HISS": 1.16, "HSE06, relaxed": 1.38}}, "stablest_of_these_charges_at_the_conduction_edge,_before_any_hop": {"r²SCAN": "+1", "HSE06": "+1", "DD-PBE0": "+1", "HISS": "+1", "HSE06, relaxed": "+1"}, "those_methods_agree_on_it": true, "formation_energy_of_this_site's_bare_vacancy,_before_any_settling_elsewhere,_by_charge_eV": {"+2": {"r²SCAN": 1.78, "HSE06": 1.82, "DD-PBE0": 2.39, "HISS": 2.81, "HSE06, relaxed": 1.87}, "0": {"r²SCAN": 3.54, "HSE06": 3.27, "DD-PBE0": 3.29, "HISS": 3.7, "HSE06, relaxed": 3.28}}, "energy_of_filling_it_from_½Cl₂,_with_electrons_at_the_conduction_edge_eV": {"from charge 0 to +1": {"r²SCAN": -3.28, "HSE06": -2.85, "DD-PBE0": -2.58, "HISS": -2.94, "HSE06, relaxed": -2.8}, "from charge +2 to +1": {"r²SCAN": -1.53, "HSE06": -1.4, "DD-PBE0": -1.69, "HISS": -2.05, "HSE06, relaxed": -1.38}}, "if_it_parts_into_that_vacancy_and_a_distant_ion": {"added_ions_compared_in_this_cell": 1, "formation_energy_of_the_lowest_at_−1_eV": {"r²SCAN": -1.1, "HSE06": -1.09, "DD-PBE0": -1.38, "HISS": -1.98, "HSE06, relaxed": -1.16}, "its_sum_with_the_neutral_vacancy's_eV": {"r²SCAN": 2.44, "HSE06": 2.18, "DD-PBE0": 1.91, "HISS": 1.72, "HSE06, relaxed": 2.12}, "that_sum_over_the_searched_form_at_−1_eV": {"r²SCAN": -1.12, "HSE06": -1.17, "DD-PBE0": -1.17, "HISS": -1.36, "HSE06, relaxed": -1.11}, "level_(+1/−1)_with_that_sum,_from_the_conduction_edge_eV": {"r²SCAN": 1.09, "HSE06": 0.88, "DD-PBE0": 0.6, "HISS": 0.48, "HSE06, relaxed": 0.82}}, "notes": ["At charge −1, in r²SCAN, the highest filled level lies over the conduction edge or within 0.3 eV of it, so in a larger cell the band may take its electrons.", "At charge −1, the film doesn't go back once the defect is undone, but in r²SCAN stays 1.70 eV over where it began.", "In r²SCAN, HSE06, DD-PBE0, HISS and relaxed HSE06 it's a shallow donor here, unless the ion can leave its site behind, and this form at −1 is at most metastable."], "note_on_the_runs": "A run of rough relaxations has up to four, with the time of all and the steps of the longest.", "run_times": ["rough r²SCAN relaxations of a search, in our DFT code, 29 runs (174 atoms): 109 to 2,315 s each on 4 vCPUs (AMD EPYC, Intel Xeon).", "relaxations with a learned potential, and not DFT (174 atoms): 7 s on one shared H100.", "r²SCAN relaxation and single point, in our DFT code, 4 runs (174 atoms): 194 to 217 s each on 8 vCPUs (AMD EPYC).", "single points in HSE06, DD-PBE0, HISS, with the search for lower states, in our DFT code, 3 runs (174 atoms): 43 to 56 s each on one H100.", "HSE06 relaxation and single point, in our DFT code, 3 runs (174 atoms): 23 to 25 s each on one H100.", "r²SCAN force constants by finite differences, in our DFT code, 3 runs (174 atoms): 181 to 413 s each on 8 vCPUs (AMD EPYC, Intel Xeon).", "the molecule Cl₂ in each method, with its modes, in our DFT code (2 atoms): 284 s on 8 vCPUs (AMD EPYC 9755).", "the molecule O₂ in each method, in our DFT code (2 atoms): 76 s on one H200.", "rough r²SCAN relaxations of a search, in our DFT code (174 atoms): 53 s on 8 vCPUs (AMD EPYC).", "single points in r²SCAN, HSE06, DD-PBE0, HISS, with the search for lower states, in our DFT code (174 atoms): 148 s on one H100.", "single points in HSE06, with the search for lower states, in our DFT code (174 atoms): 44 s on one H100."]}